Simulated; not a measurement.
{"formula": "Mg3BiN", "space_group": "Pm-3m", "property": "relaxed structure and formation energy", "method": {"name": "r²SCAN", "program": "our DFT code", "known_error": "On compounds other than oxides and halides in our tests, it missed measured formation enthalpies by 0.06 eV per atom and volumes by 1.6% on average. Its competing phases and elements may have used one too. Put on one zero, their energies agreed within 0.13 meV per atom in nine of ten, but about one magnetic run in fifty ended in another state."}, "notes": ["A learned potential took the relaxation's first steps, and DFT finished it. No distortion of lower symmetry was looked for, except any that an order of spins or orbitals brings, so the crystal may be unstable against one.", "The values with spin–orbit coupling rest on a further run, with no atom moved. All the others leave it out. In our tests on six compounds, our DFT code and VASP differed by 0.01 eV per atom on average in the coupling's effect on the formation energy.", "The hull is built from a list of measured and predicted phases of these elements, in the same method. Most of those were relaxed by a learned potential and then loosely by DFT, which in a few left the potential's cell as it was.", "Without spin–orbit coupling, which lowers free atoms of Tl, Pb, Bi and Po, the cohesive energy is too high.", "The formation energy is relative to hcp Mg, rhombohedral Bi and N₂ molecules.", "Without spin–orbit coupling, the gap in r²SCAN of a compound of Pb, Bi or Po can be far wider than the real one, as it is in PbTe and Bi₂Te₃.", "With spin–orbit coupling a gap in r²SCAN is usually too narrow, so it needn't be nearer the real one than the gap without."], "structure": {"cell": {"a": 4.396}, "sites": [["Mg", "3c", 0, 0.5, 0.5], ["Bi", "1a", 0, 0, 0], ["N", "1b", 0.5, 0.5, 0.5]], "relaxed_in": "r²SCAN", "before_relaxation": {"source": "a calculated one from the Open Quantum Materials Database", "space_group": "Pm-3m", "cell": {"a": 4.414}, "sites": [["Mg", "3c", 0, 0.5, 0.5], ["Bi", "1a", 0, 0, 0], ["N", "1b", 0.5, 0.5, 0.5]]}}, "values": {"formation_energy_eV_per_atom": -0.635, "energy_above_hull_meV_per_atom": 0, "cohesive_energy_eV_per_atom": 3.08, "band_gap_eV": 1.12, "gap_is_direct": false, "least_direct_gap_eV": 1.37, "density_g_per_cm3": 5.79, "volume_Å3_per_atom": 16.99, "magnetic_order": "none", "formation_energy_with_spin_orbit_eV_per_atom": -0.618, "band_gap_with_spin_orbit_eV": 0.71, "least_direct_gap_with_spin_orbit_eV": 0.98, "dimensions_of_bonding": 3, "is_polar": false, "nearest_neighbours_Å": {"Mg–N": 2.2, "Mg–Bi": 3.11}, "neighbours": {"Mg": "2 N at 2.20 Å (180° apart), 8 Mg at 3.11 Å and 4 Bi at 3.11 Å", "Bi": "12 Mg at 3.11 Å [cuboctahedron]", "N": "6 Mg at 2.20 Å [NMg₆ octahedron]"}, "lowest_mixture_of_other_formulas": [{"formula": "Mg3Bi2", "space_group": "Ia-3", "share_of_atoms": 0.5, "formation_energy_eV_per_atom": -0.324, "structure_is_from": "the Materials Project"}, {"formula": "Mg3N2", "space_group": "Ia-3", "share_of_atoms": 0.5, "formation_energy_eV_per_atom": -0.922, "structure_is_from": "the Materials Project"}], "energy_above_that_mixture_meV_per_atom": -12}, "notes_on_the_results": {"notes": ["Learned potentials relaxed some other structures of this formula and put them higher, and DFT didn't calculate them. The nearest is in space group P6_3/mmc, and is estimated to lie about 120 meV per atom higher.", "The relaxed crystal is itself among the listed phases, one built by analogy with a form of Mg₃SbN.", "No moments survive from a start with parallel spins.", "The band gap is indirect, from Γ to M. The least direct gap lies at Γ."]}, "run_times": {"relaxation_and_ground_state": ["The learned potential PET-MAD, first guess at the structure, which DFT may not use (5 atoms): 10 s on 4 vCPUs (AMD EPYC).", "Our DFT code, r²SCAN single point, 3 runs (5 atoms): from 2 s (5×5×5 k-mesh) to 5 s (500 k-points) on 4 vCPUs (AMD EPYC), summing to 11 s.", "Our DFT code, r²SCAN relaxation (5 atoms, 108 k-points, 4 steps): 4 s on 4 vCPUs (AMD EPYC).", "Our DFT code, r²SCAN single point with band energies, 2 runs (5 atoms, 108 k-points): 5 s (bands at 11 k-points) and 6 s (bands at 48 k-points) on 4 vCPUs (AMD EPYC).", "Our DFT code, r²SCAN+SOC single point with band energies (5 atoms, 5×5×5 k-mesh, bands at 7 k-points): 4 s on 4 vCPUs (AMD EPYC).", "Our DFT code, r²SCAN+SOC single point with band energies (5 atoms, 5×5×5 k-mesh, with a search for the band edges over many further k-points): 4 s on 16 vCPUs (AMD EPYC).", "Together these used 3.7 vCPU-minutes."]}}